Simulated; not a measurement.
{"formula": "La3BiN", "space_group": "Pm-3m", "property": "orbital make-up of the electronic states", "method": {"name": "r²SCAN+rVV10, with Löwdin's projections of the states", "program": "our DFT code", "known_error": "In our tests on 61 crystals, our DFT code and VASP agreed within 0.05 eV on a centre and 1 point on a share nine times in ten, but another choice of orbitals often changes a share by 10 to 60% of itself, and typically moves a centre by 0.1 eV, or by 0.3 for an early metal's d and 0.7 for a metal's p."}, "notes": ["Our DFT code projects the states on free atoms' orbitals, made orthogonal by Löwdin's method, and our own script averages over energy, so counts and shares are approximate.", "A shell's centre is the mean energy of the middle 80% of its filled states, over all its element's atoms, and its marks are the means around their 10% and 90% points. Its count includes its share of the bonds, so a formally empty shell has one too.", "What a shell has below the lowest energy that is counted, as in the 2s bands of N, O and F, is left out, so its count can be short.", "Energies are from the Fermi level, and states are counted down to −12 eV, or −17 for Bi 6s. A shell may have gaps between its marks, so its centre is a mean and needn't be a level. Weight in a distant band can pull a mark far out, and the centre too.", "Densities of states are of both spins, and are converged to about 5%, except beside narrow peaks and in dips. Those at the Fermi level are averaged over about 0.1 eV, so beside a steep edge they take in its tail.", "The rest of the states lies in shells that aren't named, such as most elements' outer s, or in no orbital, as between the atoms. Most metals' empty p shells aren't projected on, so their neighbours' counts and shares take in part of that weight.", "The d shell of La is wide enough to take in part of the neighbours' states, so its weight in the filled states and at the Fermi level can be too high.", "The f shell of La is empty in the free atom, so its count is mixed in from other states, and its weight in the filled states and at the Fermi level depends much on the projection.", "These states are calculated without spin–orbit coupling, which would split Bi 6p."], "values": {"filled_shells": {"La 5d": {"electrons_per_atom": 2.0, "centre_eV": -2.13, "lower_mark_eV": -4.8, "upper_mark_eV": -0.2}, "La 4f": {"electrons_per_atom": 0.2, "centre_eV": -1.94, "lower_mark_eV": -3.8, "upper_mark_eV": -0.1}, "Bi 6s": {"electrons_per_atom": 1.6, "centre_eV": -11.26, "lower_mark_eV": -11.4, "upper_mark_eV": -11.2}, "Bi 6p": {"electrons_per_atom": 3.5, "centre_eV": -2.94, "lower_mark_eV": -3.7, "upper_mark_eV": -2.3}, "N 2p": {"electrons_per_atom": 3.9, "centre_eV": -3.3, "lower_mark_eV": -4.3, "upper_mark_eV": -2.3}}, "states_at_the_fermi_level_per_eV_per_atom": 0.79, "mean_states_per_eV_per_atom_in_ranges_from_the_fermi_level": {"−1.5 to 0 eV": 0.4, "−0.3 to 0 eV": 0.74, "0 to 0.3 eV": 0.79, "0 to 1.5 eV": 1.09}, "shares_at_the_fermi_level_percent": {"La 5d": 77, "La 4f": 12, "Bi 6p": 4, "N 2p": 2, "the rest": 5}, "states_at_the_fermi_level_per_eV_per_atom_of_its_element": {"La 5d": 1.0, "La 4f": 0.16, "Bi 6s": 0.016, "Bi 6p": 0.16, "N 2p": 0.08}}, "structure": {"cell": {"a": 5.092}, "sites": [["La", "3c", 0, 0.5, 0.5], ["Bi", "1a", 0, 0, 0], ["N", "1b", 0.5, 0.5, 0.5]], "relaxed_in": "r²SCAN+rVV10", "starting_structure": "a calculated one, made by putting other elements into a structure from the Materials Project or the Crystallography Open Database and relaxing it with the learned potential PET-OMat"}, "ground_state": {"method": "r²SCAN+rVV10", "program": "our DFT code", "energy_above_hull_meV_per_atom": 36, "magnetic_order": "none"}, "notes_on_the_results": {"notes": ["Within 1.5 eV of the Fermi level the density of states, per eV and atom and averaged over about 0.1 eV, is highest (1.55) at +0.65 eV. Within 1.5 eV of the Fermi level it is lowest (0.015) at the lower end of that range.", "The remaining notes are on the crystal's structure and ground state.", "Another structure of this formula, one from OQMD in space group P6_3/mmc, lies 17 meV per atom below the crystal."]}, "run_times": {"this_property": ["Our DFT code, r²SCAN+rVV10 single point with density of states (5 atoms, 7×7×7 k-mesh, 13×13×13 k-mesh for the density of states): 12 s on 4 vCPUs (AMD EPYC)."]}}